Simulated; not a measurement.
{"formula": "CsRbAu4P2", "space_group": "I-4m2", "property": "effective masses", "method": {"name": "r²SCAN+rVV10 without spin–orbit coupling or phonons, as the bare bands' conductivity masses, averaged over each edge's carriers at 300 K", "program": "The DFT code and BoltzTraP2 26.3.1", "known_error": "In our tests against HSE06 with spin–orbit coupling, r²SCAN's mean masses were 8% off for the electrons of 12 semiconductors and 13% off for the holes of nine, which were mostly too light."}, "notes": ["A carrier's mass is the harmonic mean over directions.", "The distance to the next band is the least at one k-point, among the states within 0.1 eV of the edge.", "Spin–orbit coupling on its heavy atoms can change the masses markedly.", "Spin–orbit coupling splits a degenerate valence top, and can make the holes' density-of-states mass lighter.", "Coordinates of k are in the reciprocal axes of the conventional cell.", "The remaining notes are on the crystal's structure and ground state.", "The gap in r²SCAN+rVV10 is typically 20 to 30% too narrow, by our tests.", "With spin–orbit coupling a gap in r²SCAN+rVV10 is usually too narrow, so it needn't be nearer the real one than the gap without."], "structure": {"cell": {"a": 5.925, "c": 14.412}, "sites": [["Cs", "2a", 0, 0, 0], ["Rb", "2c", 0, 0.5, 0.25], ["Au", "8i", 0.2485, 0, 0.3741], ["P", "2b", 0, 0, 0.5], ["P", "2d", 0, 0.5, 0.75]], "relaxed_in": "r²SCAN+rVV10", "starting_structure": "a calculated one from the Open Quantum Materials Database"}, "values": {"electron_mass_mₑ": 0.26, "electron_masses_by_direction_mₑ": {"in the ab plane": 0.18, "along c": 4.7}, "electron_density_of_states_mass_mₑ": 0.62, "effective_density_of_conduction_states_at_300_K_per_cm3": 1.2e+19, "conduction_bottom_at": "zone-boundary point k = (0, 0, 1)", "distance_to_the_next_conduction_band_eV": 0.16, "hole_mass_mₑ": 0.65, "hole_masses_by_direction_mₑ": {"in the ab plane": 0.48, "along c": 2.3}, "hole_density_of_states_mass_mₑ": 1.9, "effective_density_of_valence_states_at_300_K_per_cm3": 6.6e+19, "valence_top_at": "Γ", "distance_to_the_next_valence_band_eV": 0.0}, "ground_state": {"method": "r²SCAN+rVV10", "program": "dft", "energy_above_hull_meV_per_atom": 25, "magnetic_order": "none"}, "notes_on_the_results": {"notes": ["The conduction band comes within 0.02 eV of its bottom at Γ too.", "Two bands meet at the valence top, to within 5 meV.", "The remaining notes are on the crystal's structure and ground state.", "The crystal's relaxation began in space group I-4 with 8 atoms in the primitive cell, and ended within 0.03 Å of the higher symmetry of space group I-4m2."]}, "run_times": {"this_property": ["r²SCAN+rVV10 single point with band energies (8 atoms, 32 k-points, bands at 27 k-points): 16 s on 4 vCPUs (Intel Xeon).", "r²SCAN+rVV10 single point with band energies, 5 runs (8 atoms, 32 k-points): from 10 s (bands at 320 k-points) to 48 s (bands at 248 k-points) on 16 vCPUs, summing to 1.8 min.", "BoltzTraP2, band interpolation and Boltzmann transport (8 atoms, 4 bands, 645 irreducible k-points): 10 s on 4 vCPUs (AMD EPYC).", "Together these used 31 vCPU-minutes."]}}